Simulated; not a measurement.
{"formula": "Cu5Si", "space_group": "Amm2", "property": "electric field gradients and quadrupole couplings", "method": {"name": "r²SCAN", "program": "dft", "known_error": "In our tests on 74 crystals, 83 quadrupole couplings of various elements lay typically 10% from the measured ones, and within 25% four times in five, though small ones can be far off."}, "notes": ["The gradients are for atoms at rest. Vzz is the tensor's principal value of largest size. A coupling is the size of eQVzz/h, for the isotope's tabulated quadrupole moment Q (Stone, IAEA, INDC(NDS)-0833, 2021). A site's number counts its element's sites in the structure's order."], "caution": "Some of these results are doubtful; see the notes after them.", "values": {"sites": {"Cu1": {"Vzz_1e21_V_per_m2": -0.6, "asymmetry": 0.41, "Vzz_axis": "along a", "isotope": "63Cu", "quadrupole_coupling_size_MHz": 3.2, "highest_NQR_line_MHz": 1.65}, "Cu2": {"Vzz_1e21_V_per_m2": 2.22, "asymmetry": 0.9, "Vzz_axis": "along a", "isotope": "63Cu", "quadrupole_coupling_size_MHz": 11.8, "highest_NQR_line_MHz": 6.67}, "Cu3": {"Vzz_1e21_V_per_m2": -1.88, "asymmetry": 0.2, "Vzz_axis": "along b (towards a neighbouring Cu)", "isotope": "63Cu", "quadrupole_coupling_size_MHz": 9.99, "highest_NQR_line_MHz": 5.02}, "Cu4": {"Vzz_1e21_V_per_m2": 1.64, "asymmetry": 0.35, "Vzz_axis": "along c", "isotope": "63Cu", "quadrupole_coupling_size_MHz": 8.71, "highest_NQR_line_MHz": 4.45}, "Cu5": {"Vzz_1e21_V_per_m2": 0.99, "asymmetry": 0.77, "Vzz_axis": "along c", "isotope": "63Cu", "quadrupole_coupling_size_MHz": 5.28, "highest_NQR_line_MHz": 2.89}, "Si": {"Vzz_1e21_V_per_m2": 1.82, "asymmetry": 0.37}}}, "structure": {"cell": {"a": 4.103, "b": 2.64, "c": 12.855}, "sites": [["Cu", "2a", 0, 0, 0], ["Cu", "2a", 0, 0, 0.3303], ["Cu", "2a", 0, 0, 0.6649], ["Cu", "2b", 0.5, 0, 0.1188], ["Cu", "2b", 0.5, 0, 0.448], ["Si", "2b", 0.5, 0, 0.7841]], "relaxed_in": "r²SCAN", "starting_structure": "a calculated one from the Alexandria database"}, "ground_state": {"method": "r²SCAN", "program": "dft", "energy_above_hull_meV_per_atom": 66, "magnetic_order": "none"}, "notes_on_the_results": {"notes": ["By Löwdin's projections, Cu2's d orbitals hold 9.73 electrons, and dxy + dx²−y² − (dxz + dyz)/2 − dz² is +0.06, with z along the axis of Vzz; Cu3's d orbitals hold 9.78 electrons, and dxy + dx²−y² − (dxz + dyz)/2 − dz² is −0.03, with z along the axis of Vzz; Cu4's d orbitals hold 9.76 electrons, and dxy + dx²−y² − (dxz + dyz)/2 − dz² is +0.03, with z along the axis of Vzz. These counts move charge from anions to cations, so they compare only between sites with like neighbours, and to about 0.03 electron. A positive imbalance makes Vzz more positive, but uneven p orbitals, which aren't counted, often outweigh it.", "At Si, a coarser mesh of k-points may change the gradient by up to a quarter, or by 0.04 × 10²¹ V/m² where it is small.", "Where the asymmetry is near 1, Vzz's sign and axis say little.", "The remaining notes are on the crystal's structure and ground state.", "Another structure of this formula, one from Alexandria in space group P-62m, lies 51 meV per atom below the crystal."]}, "run_times": {"this_property": ["r²SCAN single point with electric field gradients (6 atoms, 6,000 k-points): 34 s on 16 vCPUs (AMD EPYC).", "r²SCAN single point with electric field gradients (6 atoms, 2,880 k-points): 69 s on 4 vCPUs (AMD EPYC).", "r²SCAN single point (6 atoms, 1,260 k-points): 46 s on 4 vCPUs (AMD EPYC).", "Together these used 17 vCPU-minutes."]}}